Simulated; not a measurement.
{"formula": "FeNi5Ir2", "space_group": "Pbam", "property": "orbital make-up of the electronic states", "method": {"name": "r²SCAN, with Löwdin's projections of the states", "program": "our DFT code", "known_error": "In our tests on 61 crystals, our DFT code and VASP agreed within 0.05 eV on a centre and 1 point on a share nine times in ten, but another choice of orbitals often changes a share by 10 to 60% of itself, and typically moves a centre by 0.1 eV, or by 0.3 for an early metal's d and 0.7 for a metal's p."}, "notes": ["Our DFT code projects the states on free atoms' orbitals, made orthogonal by Löwdin's method, and our own script averages over energy, so counts and shares are approximate.", "A shell's centre is the mean energy of the middle 80% of its filled states, over all its element's atoms, and its marks are the means around their 10% and 90% points. Its count includes its share of the bonds, so a formally empty shell has one too.", "Energies are from the Fermi level, and states are counted down to −12 eV. A shell may have gaps between its marks, so its centre is a mean and needn't be a level. Weight in a distant band can pull a mark far out, and the centre too.", "Densities of states are of both spins, and are converged to about 5%, except beside narrow peaks and in dips. Those at the Fermi level are averaged over about 0.1 eV, so beside a steep edge they take in its tail.", "The rest of the states lies in shells that aren't named, such as most elements' outer s, or in no orbital, as between the atoms. Most metals' empty p shells aren't projected on, so their neighbours' counts and shares take in part of that weight.", "These states are calculated without spin–orbit coupling, which would split Ir 5d.", "The remaining notes are on the crystal's structure and ground state.", "r²SCAN puts the magnetic metals Cr, Fe and Co too low in energy beside many of their compounds, so one that has been made can seem unstable, most of all where that element is among its competing phases.", "r²SCAN can give a metal moments that are too large, or that the real one lacks, and can choose the wrong order."], "structure": {"cell": {"a": 5.128, "b": 10.284, "c": 3.58}, "sites": [["Fe", "2a", 0, 0, 0], ["Ni", "2c", 0, 0.5, 0], ["Ni", "4g", 0.0095, 0.2478, 0], ["Ni", "4h", 0.2425, 0.6256, 0.5], ["Ir", "4h", 0.2461, 0.8741, 0.5]], "relaxed_in": "r²SCAN", "starting_structure": "a calculated one from the Alexandria database"}, "values": {"filled_shells": {"Fe 3d": {"electrons_per_atom": 6.5, "centre_eV": -3.45, "lower_mark_eV": -5.5, "upper_mark_eV": -1.0}, "Ni 3d": {"electrons_per_atom": 8.7, "centre_eV": -2.29, "lower_mark_eV": -4.5, "upper_mark_eV": -0.7}, "Ir 5d": {"electrons_per_atom": 8.1, "centre_eV": -3.29, "lower_mark_eV": -5.6, "upper_mark_eV": -0.6}}, "states_at_the_fermi_level_per_eV_per_atom": 0.91, "mean_states_per_eV_per_atom_in_ranges_from_the_fermi_level": {"−1.5 to 0 eV": 1.62, "−0.3 to 0 eV": 1.07, "0 to 0.3 eV": 0.92, "0 to 1.5 eV": 0.76}, "shares_at_the_fermi_level_percent": {"Ni 3d": 60, "Ir 5d": 26, "Fe 3d": 5, "the rest": 9}, "states_at_the_fermi_level_per_eV_per_atom_of_its_element": {"Fe 3d": 0.4, "Ni 3d": 0.87, "Ir 5d": 0.94}}, "ground_state": {"method": "r²SCAN", "program": "our DFT code", "energy_above_hull_meV_per_atom": 50, "magnetic_order": "ferromagnetic"}, "notes_on_the_results": {"notes": ["Within 1.5 eV of the Fermi level the density of states, per eV and atom and averaged over about 0.1 eV, is highest (2.26) at −1.45 eV. Within 1.5 eV of the Fermi level it is lowest (0.53) at +0.85 eV."]}, "run_times": {"this_property": ["Our DFT code, r²SCAN single point with density of states (16 atoms, 280 k-points, 1,638-point k-mesh for the density of states, spin-polarised): 3.6 min on 16 vCPUs (Intel Xeon)."]}}